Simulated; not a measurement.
{"formula": "Gd3Co2Ge4", "space_group": "C2/m", "property": "orbital make-up of the electronic states", "method": {"name": "r²SCAN, with Löwdin's projections of the states", "program": "our DFT code", "known_error": "In our tests on 61 crystals, our DFT code and VASP agreed within 0.05 eV on a centre and 1 point on a share nine times in ten, but another choice of orbitals often changes a share by 10 to 60% of itself, and typically moves a centre by 0.1 eV, or by 0.3 for an early metal's d and 0.7 for a metal's p."}, "notes": ["Our DFT code projects the states on free atoms' orbitals, made orthogonal by Löwdin's method, and our own script averages over energy, so counts and shares are approximate.", "A shell's centre is the mean energy of the middle 80% of its filled states, over all its element's atoms, and its marks are the means around their 10% and 90% points. Its count includes its share of the bonds, so a formally empty shell has one too.", "r²SCAN puts Gd's filled 4f states about 3 eV too high, and its empty ones too low.", "Energies are from the Fermi level, and states are counted down to −12 eV, or −17 for Gd 5d, Ge 4s and Ge 4p. A shell may have gaps between its marks, so its centre is a mean and needn't be a level. Weight in a distant band can pull a mark far out, and the centre too.", "Densities of states are of both spins, and are converged to about 5%, except beside narrow peaks and in dips. Those at the Fermi level are averaged over about 0.1 eV, so beside a steep edge they take in its tail.", "The rest of the states lies in shells that aren't named, such as most elements' outer s, or in no orbital, as between the atoms. Most metals' empty p shells aren't projected on, so their neighbours' counts and shares take in part of that weight.", "The d shell of Gd is wide enough to take in part of the neighbours' states, so its weight in the filled states and at the Fermi level can be too high.", "These states are calculated without spin–orbit coupling, which would split Gd 4f.", "The remaining notes are on the crystal's structure and ground state.", "r²SCAN puts the magnetic metals Cr, Fe and Co too low in energy beside many of their compounds, so one that has been made can seem unstable, most of all where that element is among its competing phases.", "A non-collinear magnetic order, of which none was calculated, may be lower.", "r²SCAN can give a metal moments that are too large, or that the real one lacks, and can choose the wrong order."], "caution": "The crystal's structure or ground state is in some doubt; see the notes after the results.", "structure": {"cell": {"a": 10.719, "b": 4.186, "c": 8.094, "beta": 107.59}, "sites": [["Gd", "2a", 0, 0, 0], ["Gd", "4i", 0.3759, 0, 0.3085], ["Co", "4i", 0.3104, 0, 0.6337], ["Ge", "4i", 0.1002, 0, 0.4007], ["Ge", "4i", 0.289, 0, 0.9201]], "relaxed_in": "r²SCAN", "starting_structure": "a calculated one from the Materials Project"}, "values": {"filled_shells": {"Gd 5d": {"electrons_per_atom": 2.3, "centre_eV": -2.62, "lower_mark_eV": -8.2, "upper_mark_eV": -0.4}, "Gd 4f": {"electrons_per_atom": 7.0, "centre_eV": -5.17, "lower_mark_eV": -5.5, "upper_mark_eV": -5.0}, "Co 3d": {"electrons_per_atom": 7.9, "centre_eV": -2.09, "lower_mark_eV": -3.6, "upper_mark_eV": -0.7}, "Ge 4s": {"electrons_per_atom": 1.4, "centre_eV": -8.87, "lower_mark_eV": -10.4, "upper_mark_eV": -5.0}, "Ge 4p": {"electrons_per_atom": 2.9, "centre_eV": -2.92, "lower_mark_eV": -5.5, "upper_mark_eV": -1.0}}, "states_at_the_fermi_level_per_eV_per_atom": 0.38, "mean_states_per_eV_per_atom_in_ranges_from_the_fermi_level": {"−1.5 to 0 eV": 0.76, "−0.3 to 0 eV": 0.5, "0 to 0.3 eV": 0.43, "0 to 1.5 eV": 0.58}, "shares_at_the_fermi_level_percent": {"Gd 5d": 36, "Co 3d": 36, "Ge 4p": 19, "Gd 4f": 2, "Ge 4s": 2, "the rest": 5}, "states_at_the_fermi_level_per_eV_per_atom_of_its_element": {"Gd 5d": 0.41, "Gd 4f": 0.026, "Co 3d": 0.61, "Ge 4s": 0.019, "Ge 4p": 0.17}}, "ground_state": {"method": "r²SCAN", "program": "our DFT code", "energy_above_hull_meV_per_atom": 21, "magnetic_order": "antiferromagnetic"}, "notes_on_the_results": {"notes": ["Within 1.5 eV of the Fermi level the density of states, per eV and atom and averaged over about 0.1 eV, is highest (1.20) at the upper end of that range. Within 1.5 eV of the Fermi level it is lowest (0.38) at +0.05 eV.", "The remaining notes are on the crystal's structure and ground state.", "In its magnetic order, a distortion shifts atoms by up to 0.01 Å, which is averaged out in the structure that is given."]}, "run_times": {"this_property": ["Our DFT code, r²SCAN single point with density of states (18 atoms, 175 k-points, 1,053-point k-mesh for the density of states, spin-polarised): 8.4 min on 16 vCPUs (AMD EPYC)."]}}